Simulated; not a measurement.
{"film": "amorphous In–Ga–Zn oxide (In:Ga:Zn = 2:1:2)", "defect": "one added H", "method": "Plane-wave PAW DFT in VASP 6.6.1, with the potentials In_d, Ga_d_GW, Zn, O and H, at 450 eV, in a periodic amorphous cell of about 72 metal atoms, made self-consistent at the one k-point (¼, ¼, ¼). Each run begins with a rough one in PBEsol, which in a charged cell gives a BRMIX warning, as it starts from neutral atoms. Every run is a single point at a structure that r²SCAN relaxed in our DFT code, in a cell that a learned potential had quenched. A defect's structure is a minimum from a search about one site. It needn't be the lowest there, nor its charge the stable one. The cell has one defect for about 100 O, and a uniform background cancels any charge. Its O are matched to the perfect film's by the least movement, which also names any vacant site, and a distance from the defect is from the nearest of that site and its H. r²SCAN and LAK are meta-GGAs, and HSE06 is a screened hybrid. A shift is a core electron's binding energy, as XPS sees it, less its element's mean in the perfect cell. An initial-state shift has no hole, and is that of the depth of r²SCAN's 1s level, for the metals too. A shift with the hole comes from the cost in total energy of taking an electron from one atom's O 1s, In 3d, Ga 2p or Zn 2p shell and out of the cell, while the valence electrons relax, without spin, and the atoms and the other core electrons are held. That cost less the 1s level's depth is set against its mean over eight O, or two atoms of that metal, drawn at random from the perfect cell, and the difference is added to the initial-state shift. A defect's cell is aligned with the perfect one on the levels of the half of the atoms that lie furthest from the defect. The atoms described are any hydroxyl's O, the nearest metal to any H on metal and, where electrons are trapped, the nearby metal or pair of metals whose spheres gain most s electrons in r²SCAN. Beside an H, those must also match the metals that hold the electrons in our DFT code. If that leaves no O or no metal, the most changed one is added, which is that within 4 Å whose 1s level the defect moves most, up or down. In, Ga and Zn count as bonded to O within 2.65, 2.35 and 2.5 Å, and to H within 2.45, 2.2 and 2.25, and H to O within 1.3.", "film's_making": "The film is modelled by 7 cubic, periodic and stoichiometric cells of 161 atoms, with no surface and no hydrogen of their own. A learned potential cooled each from a melt, at 10 K/ps from 1,900 to 700 K, at no pressure. 1 more of this film's cells was dropped for beginning to crystallise. r²SCAN relaxed the cells to zero pressure, though a cube keeps a shear stress of about 1 GPa, and aged them: it put a vacancy (neutral, and +2) or a proton at each O, or a hydride beside each metal atom, relaxed, undid that and relaxed again, and kept any form that was over 0.04 eV lower with no O–O or metal–metal bond. A wider search can still find lower ones. A sputtered or ALD film isn't made so, and its structure may differ.", "known_errors": "An initial-state shift can have the wrong sign beside a defect: in our first 450 or so defects, r²SCAN's hole added 0.4 to 1.0 eV at a hydroxyl, and took 0.3 to 1.0 eV from a metal with trapped electrons, 0.2 ± 0.1 from a hydride's metal and 0.1 ± 0.2 from an O beside a vacancy. Beside a charged defect that was alone, with no free carriers, the shifts would be roughly 0.2 eV higher for each positive charge and lower for each negative one, which can be 100% of them, and that isn't added. The few drawn atoms leave the zero of the shifts with a hole unsure by about 0.04 eV, or 8% of a shift of 0.5 eV. In five defects' cells, a cutoff of 600 eV or four k-points moved r²SCAN's shifts by at most 0.01 eV, or 2% of their mean size. Between gases, such shifts were within about 5% of those of PySCF with all electrons, though each metal had only two or three gases. No larger cell was tried, and no second code has repeated a film.", "lab_check": "Against hydroxyls' measured O 1s shifts in eight crystalline hydroxides and oxyhydroxides, r²SCAN's were 14% (0.16 eV) off on average, mostly too small, which passes our bar of 25%. LAK's and HSE06's were 12% off. In amorphous InGaZnO₄, ZnGa₂O₄ and ZnAl₂O₄, seven separations of O 1s from a metal's line, less the same in that metal's own oxide, were 92% (0.23 eV) off in r²SCAN, which misses that bar, though the sources themselves scatter by 0.1 to 0.3 eV. The shifts of metal–metal bonds in GaSe and InSe had the right sign and were 33% too small, but are too few for a test. No shift at a vacancy or a hydride was checked.", "series": "XPS shifts: added H atoms in amorphous In–Ga–Zn oxide (In:Ga:Zn = 2:1:2)", "cell": {"name": "cell 6, site 87", "atoms_with_no_defect": "In28 Ga14 Zn28 O91", "side_Å": 12.82, "film's_density_g/cm³": 6.03}, "charge": "−1", "hydrogen_is": "a hydroxyl", "atoms_within_4_Å_of_the_defect_or_described_below,_by_their_numbers_in_this_cell,_xyz_in_Å": "H 161: 0.00 0.00 0.00; O 146: -0.89 -0.31 0.32; O 138: 1.28 0.74 -0.80; In 0: -0.10 2.47 -0.70; Zn 69: -2.17 -0.83 -1.21; Zn 57: 0.45 0.14 -2.59; In 14: -1.39 0.77 2.13; In 23: 2.49 -1.15 -0.29; O 79: 0.65 1.38 2.38; O 86: 0.90 -2.73 0.04; O 70: -0.81 -1.41 -2.44; In 15: -0.97 -2.50 1.20; O 87: -1.55 2.53 0.79; O 142: -0.98 1.71 -2.50; O 143: -0.61 -1.37 2.96; O 140: 2.00 -1.35 -2.39; O 88: 2.62 -1.04 1.90; In 3: 1.27 -0.28 3.39; O 129: -3.54 0.52 -1.06; In 19: 0.55 -3.02 -2.12; O 89: 1.71 3.38 0.06; In 6: 3.17 2.00 -0.71; Zn 55: 1.89 2.75 1.98; In 21: -3.75 -2.42 0.55", "about_this_form": ["A wider search in r²SCAN has since found a lower form at this site and charge.", "In r²SCAN this form's highest filled level lies over the conduction edge or within 0.3 eV of it, so in a larger cell the band may take its electrons.", "Its H is bonded as at charge +1, and metals nearby trap the two further electrons. Except in Ga-rich films with no In, such forms nearly always lie over their site's form at +1 in HSE06, even with the Fermi level at the conduction edge."], "atoms": [{"line": "O 1s of atom 146", "is": "a hydroxyl's O", "neighbours_(and_how_many_O_each_metal_has)": "Zn at 2.06 Å (4 O), In at 2.17 Å (6 O), In at 2.36 Å (4 O); H at 0.993 Å", "from_the_defect_Å": 0.99, "in_the_perfect_film": "Zn at 2.01 Å (4 O), In at 2.10 Å (4 O), In at 2.23 Å (5 O), In at 2.28 Å (6 O)", "moved_from_there_Å": 1.41, "initial-state_shift_in_r²SCAN_eV": 0.48, "of_which_the_change_from_the_perfect_film_eV": 0.05, "shift_with_the_hole_eV": {"r²SCAN": 0.86, "LAK": 0.96, "HSE06": 0.82}}, {"line": "In 3d of atom 21", "is": "a metal with a share of the trapped electrons", "neighbours": "O at 2.10, 2.14, 2.15 and 2.24 Å; nearest metal Zn at 2.85 Å", "from_the_defect_Å": 4.5, "in_the_perfect_film": "O at 2.06, 2.11, 2.13, 2.14 and 2.23 Å; nearest metal Zn at 2.87 Å", "moved_from_there_Å": 0.17, "s_electrons_gained_in_r²SCAN": 0.1, "initial-state_shift_in_r²SCAN_eV": -0.39, "of_which_the_change_from_the_perfect_film_eV": -0.15, "shift_with_the_hole_eV": {"r²SCAN": -0.95, "LAK": -1.04, "HSE06": -1.05}}, {"line": "In 3d of atom 15", "is": "a metal with a share of the trapped electrons", "neighbours": "O at 2.10, 2.13, 2.21 and 2.36 Å; nearest metal In at 2.86 Å", "from_the_defect_Å": 2.94, "in_the_perfect_film": "O at 2.00, 2.05, 2.09 and 2.10 Å; nearest metal In at 3.40 Å", "moved_from_there_Å": 0.5, "s_electrons_gained_in_r²SCAN": 0.08, "initial-state_shift_in_r²SCAN_eV": 0.13, "of_which_the_change_from_the_perfect_film_eV": -0.28, "shift_with_the_hole_eV": {"r²SCAN": -0.45, "LAK": -0.51, "HSE06": -0.52}}], "other_atoms_within_4_Å": {"columns": "the atom (and its neighbours), its distance from the defect in Å, its initial-state shift in r²SCAN, and the change in that from the perfect film, in eV", "rows": ["O 138 (In3Zn) 1.68 0.06 -0.03", "In 0 (5 O) 2.57 0.17 -0.06", "Zn 69 (4 O) 2.62 0.10 0.06", "Zn 57 (5 O) 2.63 -0.12 -0.02", "In 14 (6 O) 2.65 -0.16 -0.44", "In 23 (6 O) 2.76 0.37 -0.05", "O 79 (In2Zn) 2.82 -0.34 -0.17", "O 86 (In3Ga) 2.88 0.41 -0.32", "O 70 (In2Zn2) 2.93 -0.12 -0.20", "O 87 (In3Zn) 3.07 0.23 -0.19", "O 142 (In2GaZn) 3.18 -0.36 0.00", "O 143 (In3Zn) 3.32 0.23 -0.29", "O 140 (In3Zn) 3.40 0.27 0.04", "O 88 (In2GaZn) 3.40 0.70 0.02", "In 3 (5 O) 3.63 0.00 -0.02", "O 129 (In2Zn) 3.73 -0.36 -0.06", "In 19 (6 O) 3.74 -0.06 -0.07", "O 89 (In2Zn2) 3.79 0.15 -0.08", "In 6 (6 O, was 5 O) 3.82 0.19 0.05", "Zn 55 (4 O) 3.88 -0.05 -0.09"]}, "initial-state_shifts_in_r²SCAN_of_the_cell's_90_O_other_than_a_hydroxyl's": {"mean_change_from_the_perfect_film_of_the_11_within_4_Å_eV": -0.12, "greatest_eV": {"here": 0.7, "at_the_same_sites_in_the_perfect_film": 0.73}, "number_over_+0.8_eV": {"here": 0, "at_the_same_sites_in_the_perfect_film": 0}}, "rough_addition_to_the_shifts_beside_the_defect_if_it_were_alone,_with_no_background_or_free_carriers,_as_a_point_charge_in_the_film's_calculated_static_permittivity_eV": -0.2, "mean_seconds_for_one_hole_on_16_vCPUs,_with_the_last_two_starting_from_r²SCAN's_orbitals": {"the start in PBEsol": 208, "r²SCAN": 335, "LAK": 439, "HSE06": 2071}, "run_times": ["r²SCAN ground state, with core levels and field gradients, in VASP, 2 runs (161 to 162 atoms): 375 to 481 s each on 16 vCPUs (AMD EPYC, Intel Xeon).", "single points with a core hole in r²SCAN, then LAK, then HSE06, in VASP, 3 runs (162 atoms): 2,941 to 3,165 s each on 16 vCPUs (AMD EPYC, Intel Xeon).", "LAK ground state, with core levels and field gradients, in VASP (162 atoms): 911 s on 16 vCPUs (AMD EPYC).", "HSE06 ground state, with core levels and field gradients, in VASP (162 atoms): 2,077 s on 16 vCPUs (AMD EPYC)."]}